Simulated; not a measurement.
{"property": "adsorption energy", "adsorbate": "MgCp2", "adsorbate_name": "bis(cyclopentadienyl)magnesium", "adsorbate_formula": "C10H10Mg", "surface": "bare MgO(100)", "series": ["Adsorption of the compounds MCp2 on bare MgO(100), changing the central atom M", "Adsorption of MgCp2 on bare oxides, changing the oxide"], "definition": "The energy of the slab with one adsorbate, less those of the relaxed clean slab and the free adsorbate, so that a negative one means binding. It has no zero-point, thermal or spin–orbit term.", "method": "Plane-wave PAW DFT, with a dipole correction and Gaussian smearing of 0.01 eV, extrapolated to none. r²SCAN+rVV10 relaxed the slabs at a cutoff of 570 eV with the Γ point. rev-vdW-DF2, RPBE-D3, HSE06-D3 and ωB97M-V are self-consistent single points on those structures, at 510 eV (570 for ωB97M-V). D3 is the dftd3 library's, with zero damping for RPBE and Becke–Johnson damping for HSE06. The free adsorbate is in a box, at Γ, relaxed from a conformer that the learned potential OrbMol chose. The DFT code's cutoffs are the middle of a smooth edge, and its single points have its search for lower electronic states. The slab's runs have no spin, and that with the adsorbate was tested for a magnetic state.", "slab": "The slab was cut from the bulk crystal, with 3 planes, of which the lowest is held. Its back is bare and relaxed. Its cell has 48 Mg and 48 O, and one adsorbate on one side, which is 0.71 per nm².", "search": "The learned potential PET-MAD with D3 and another learned potential proposed poses from 240 starts and 48 further moves. DFT took a few steps in 14 trials, and went on to relax 4. The search was for the whole molecule, and didn't look for its reactions, whose products may lie much lower. A further search with PET-MAD, from 80 more starts, let the molecule's ligands slip on its metal, and DFT's trials include its best whole poses. Starts were put in contact, so a barrier may lie between the gas and a structure here.", "known_errors": "Against 25 measured energies of small molecules on bare MgO, TiO₂ and ZnO, r²SCAN+rVV10 passed our check. It missed them by 0.12 eV on average (20% of their mean), always binding too strongly, and changes between like cases by 0.08 eV (23%). The other methods' errors in the energies were 9% in rev-vdW-DF2, 17% in RPBE-D3, 24% in HSE06-D3 and 19% in ωB97M-V. None of those adsorbates had Mg, so this case counts as unchecked. In 76 adsorptions of molecules on silicon and, less often, its oxide and nitride, mostly weak ones, the mean differences from our values corrected to CCSD(T) were 8% (0.05 eV) for r²SCAN+rVV10, 10% for rev-vdW-DF2, 12% for ωB97M-V, 15% for RPBE-D3 and 17% for HSE06-D3. In 70 random cases, two searches that were at least as thorough as this one differed by over 0.05 eV in five (by up to 1.2 eV, or about 50%), and in a sixth only one of them found a minimum with the molecule whole. So a lower structure is missed in a few per cent or more. In 25 cases, 1.3 to 2 times the area moved the energy by 0.02 eV on average (1%), and 0.19 at most. In 27 cases on nine crystalline faces, a slab half as thick again moved it by 0.01 eV on average (1%) and 0.08 at most, but on rutile TiO₂(110) the thickness moved it by up to 0.3 eV (12%).", "adsorption_energy_eV": {"r²SCAN+rVV10": -0.58, "rev-vdW-DF2": -0.46, "RPBE-D3": -0.64, "HSE06-D3": -0.75, "ωB97M-V": -0.63}, "agreement": "The 5 functionals agree on the sign. They span 0.29 eV, or 50% of r²SCAN+rVV10's value.", "log10_of_the_desorption_rate_per_s": {"about": "Only an estimate, which takes the binding energy for the barrier. Its prefactor of 1e16 per second is assumed, and could be off by two or three powers of ten. Each 0.1 eV of error in the energy is about another, and r²SCAN+rVV10 mostly binds too strongly, so the true rate is probably higher, and may lie outside the range. A reaction may come first.", "150 °C": {"r²SCAN+rVV10": 9, "range_over_the_functionals": [7, 11]}, "300 °C": {"r²SCAN+rVV10": 11, "range_over_the_functionals": [9, 12]}}, "in_r²SCAN+rVV10": {"geometry": {"about": "A bond here is a distance within 0.4 Å of the sum of two covalent radii, or 0.3 Å with H.", "binding": "No atom of it is within bonding distance of the surface, and it has no ordinary hydrogen bond.", "pair_that_comes_nearest_to_a_bond_ang": {"adsorbate C to surface Mg": 3.05}, "height_of_its_lowest_C_over_the_outermost_Mg_and_O_ang": 2.95, "its_most_changed_bonds_free_and_adsorbed_ang": {"Mg–C": [[2.322, 2.335], [2.322, 2.334], [2.322, 2.333], [2.322, 2.331]]}, "largest_move_in_the_slab_but_for_H_ang": {"O": 0.06}, "shortest_distance_to_its_periodic_images_ang": 7.54}, "parts_of_the_energy_eV": {"straining_the_slab": 0.04, "straining_the_adsorbate": 0.0, "joining_the_two_in_those_shapes": -0.62}, "rVV10's_term_within_the_whole_eV": -0.32, "bader_charges_e": {"net_on_the_adsorbate's_atoms": -0.03}, "dipole_of_the_free_adsorbate_debye": 0.0, "shift_of_the_vacuum_level_on_adsorption_eV": -0.2, "other_relaxed_structures": [{"binding": "Its Mg is bonded to 1 O of the surface. Within the adsorbate 3 Mg–C bonds opened.", "closest_bonds": ["adsorbate Mg (which had bonds to 10 C) to surface O (which had bonds to 5 Mg), 2.08 Å"], "energy_from_the_same_zero_eV": -0.54}], "structure": {"about": "In Å, from the slab's nearest atom, with z along the outward normal.", "cell_ang": [[11.866, 0.0, 0.0], [0.0, 11.866, 0.0], [0.0, 0.0, 25.0]], "adsorbate": ["Mg -1.41 1.23 5.01", "C -2.62 1.59 3.05", "C -2.05 0.29 2.97", "C -0.64 0.42 2.96", "C -0.33 1.80 3.02", "C -1.55 2.53 3.08", "H -3.67 1.82 3.05", "H -2.60 -0.64 2.93", "H 0.07 -0.39 2.91", "H 0.67 2.23 3.02", "H -1.65 3.60 3.11", "C -1.85 0.01 6.93", "C -0.46 0.33 6.92", "C -0.35 1.74 7.00", "C -1.65 2.29 7.05", "C -2.58 1.22 7.01", "H -2.27 -0.99 6.89", "H 0.35 -0.38 6.88", "H 0.58 2.30 7.03", "H -1.90 3.34 7.13", "H -3.66 1.31 7.05"], "nearest_atoms_of_the_slab": ["Mg 0.00 0.00 0.00", "Mg -2.94 0.00 0.00", "O -4.44 1.47 0.03", "Mg 0.00 2.95 -0.01", "O 1.50 1.47 0.02", "O -1.47 4.44 0.03", "O -1.47 -1.50 0.02", "O -1.47 1.48 -0.04", "Mg -2.95 2.95 -0.01", "O 1.49 -1.49 0.04", "O -4.44 -1.49 0.03", "Mg -2.95 -2.98 -0.02", "O 1.49 4.44 0.03", "Mg 2.98 2.96 -0.02"]}}, "orbital_levels_from_the_vacuum_eV": {"about": "A thin slab's edges differ from a thick crystal's, and may be those of either face. An empty level within 1.2 eV of the vacuum is left out.", "r²SCAN+rVV10": {"clean_slab_over_the_whole_zone": {"highest_filled": -5.45, "lowest_empty": -1.36}, "free_adsorbate": {"highest_filled": -5.53}, "with_the_adsorbate_on_the_mesh": {"highest_filled": -5.24, "lowest_empty": -1.24, "shares_of_those_on_the_adsorbate": [0.0, 0.23]}}, "HSE06": {"clean_slab_over_the_whole_zone": {"highest_filled": -6.1, "lowest_empty": -1.22}, "free_adsorbate": {"highest_filled": -5.96}, "with_the_adsorbate_on_the_mesh": {"highest_filled": -5.92, "shares_of_those_on_the_adsorbate": [0.0]}}}, "runs_below": "They are those on the slab with its adsorbate, and any that ran out of memory. The references' had like inputs, and are left out with their warnings. The first steps were stopped after six on purpose, which the DFT code can call a failure.", "run_times": ["relaxations with a learned potential, and not DFT (117 atoms): 35 s on one shared H100.", "search for poses with the learned potential PET-MAD-S 1.6.0 and D3, 2 runs (117 atoms): 1,628 to 1,692 s each on 16 vCPUs (AMD EPYC).", "r²SCAN+rVV10 first steps from several poses in the DFT code, 4 runs (117 atoms): 219 to 463 s each on 8 vCPUs (AMD EPYC, Intel Xeon).", "r²SCAN+rVV10 relaxation, 4 runs (117 atoms): 28 to 916 s each on 8 vCPUs (AMD EPYC, Intel Xeon).", "r²SCAN+rVV10 single point, 3 runs (117 atoms): 84 to 158 s each on 8 vCPUs (AMD EPYC, Intel Xeon).", "rev-vdW-DF2 and RPBE single points (117 atoms): 28 s on 8 vCPUs (AMD EPYC).", "HSE06 single point (117 atoms): 425 s on 8 vCPUs (Intel Xeon).", "ωB97M-V single point (117 atoms): 903 s on 8 vCPUs (AMD EPYC)."]}